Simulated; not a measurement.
{"formula": "Ba5Ag2F12", "space_group": "C2/m", "property": "band gap", "method": {"name": "HSE06, without phonons or spin–orbit coupling, but for the values that name the coupling", "program": "dft"}, "structure": {"cell": {"a": 13.906, "b": 6.626, "c": 8.566, "beta": 106.61}, "sites": [["Ag", "4g", 0, 0.2127, 0], ["Ba", "2c", 0, 0, 0.5], ["Ba", "4i", 0.3029, 0, 0.1599], ["Ba", "4i", 0.3223, 0, 0.6556], ["F", "4i", 0.06, 0, 0.2462], ["F", "4i", 0.492, 0, 0.2121], ["F", "8j", 0.1598, 0.2469, 0.5835], ["F", "8j", 0.1735, 0.2858, 0.0849]], "relaxed_in": "r²SCAN", "starting_structure": "a calculated one from the Alexandria database"}, "values": {"band_gap_eV": 4.62, "gap_type": "direct", "valence_top_at": "Γ", "conduction_bottom_at": "Γ", "least_direct_gap_eV": 4.62, "band_gap_with_spin_orbit_eV": 4.56}, "ground_state": {"method": "r²SCAN", "program": "dft", "energy_above_hull_meV_per_atom": 97, "band_gap_eV": 3.16, "magnetic_order": "none"}, "notes_on_the_results": {"notes": ["The gap with spin–orbit coupling is HSE06's, less the 0.06 eV that the coupling takes from the gap in r²SCAN on this structure."], "on_the_method": {"known_error": "In our tests on ten ionic halides to which it gave 4 to 6 eV, HSE06 was 1.1 to 2.6 eV narrower than the measured band gap."}}, "run_times": {"this_property": ["HSE06 single point with band energies (19 atoms, 15 k-points, bands at 5 k-points): 14 s on 16 vCPUs (AMD EPYC).", "r²SCAN+SOC single point with band energies (19 atoms, 30 k-points, with a search for the band edges over many further k-points): 29 s on 16 vCPUs (AMD EPYC).", "Together these used 11 vCPU-minutes.", "Of these, the runs added for a study of the band edges with spin–orbit coupling (methods run: r²SCAN+SOC) used 7.7 vCPU-minutes.", "A calculation may also rest on runs that weren't added for it."]}}